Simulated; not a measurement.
{"formula": "RbNaAg2Se2", "space_group": "P-3m1", "property": "electric field gradients and quadrupole couplings", "method": {"name": "r²SCAN+rVV10", "program": "dft", "known_error": "In our tests on 74 crystals, 83 quadrupole couplings of various elements lay typically 10% from the measured ones, and within 25% four times in five, though small ones can be far off."}, "notes": ["The gradients are for atoms at rest. Vzz is the tensor's principal value of largest size. A coupling is the size of eQVzz/h, for the isotope's tabulated quadrupole moment Q (Stone, IAEA, INDC(NDS)-0833, 2021).", "The remaining notes are on the crystal's structure and ground state.", "r²SCAN+rVV10 puts Cu's and Ag's filled d levels too high, so such a compound's gap is typically 0.6 to 1.1 eV too narrow, and can close."], "values": {"sites": {"Rb": {"Vzz_1e21_V_per_m2": -1.76, "asymmetry": 0.0, "isotope": "87Rb", "quadrupole_coupling_size_MHz": 5.68, "highest_NQR_line_MHz": 2.84}, "Na": {"Vzz_1e21_V_per_m2": 0.28, "asymmetry": 0.0, "Vzz_axis": "along c", "isotope": "23Na", "quadrupole_coupling_size_MHz": 0.706, "highest_NQR_line_MHz": 0.353}, "Ag": {"Vzz_1e21_V_per_m2": 13.5, "asymmetry": 0.0}, "Se": {"Vzz_1e21_V_per_m2": -14.6, "asymmetry": 0.0}}}, "structure": {"cell": {"a": 4.544, "c": 8.319}, "sites": [["Rb", "1a", 0, 0, 0], ["Na", "1b", 0, 0, 0.5], ["Ag", "2d", "1/3", "2/3", 0.3127], ["Se", "2d", "1/3", "2/3", 0.7159]], "relaxed_in": "r²SCAN+rVV10", "starting_structure": "a calculated one from the Alexandria database"}, "ground_state": {"method": "r²SCAN+rVV10", "program": "dft", "energy_above_hull_meV_per_atom": 21, "magnetic_order": "none"}, "run_times": {"this_property": ["r²SCAN+rVV10 single point with electric field gradients (6 atoms, 320 k-points): 15 s on 4 vCPUs (Intel Xeon)."]}}